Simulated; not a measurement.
{"formula": "GdBiO3", "space_group": "R-3", "property": "magnetic ground state among collinear orders", "method": {"name": "r²SCAN", "program": "dft", "known_error": "On compounds whose moments are Gd's in our tests, it told rightly whether a magnet has a net moment or is an antiferromagnet in 74 of 88, and gave a net moment to 14 of the 68 antiferromagnets. Its competing phases and elements may have used one too. Put on one zero, their energies agreed within 0.13 meV per atom in nine of ten, but about one magnetic run in fifty ended in another state."}, "notes": ["The moments are spins alone, and a site's is that within a sphere whose radius is about 0.4 of its atom's shortest bond.", "The values with spin–orbit coupling rest on a further run, with no atom moved and the spins started along c. All the others leave it out.", "With spin–orbit coupling a gap in r²SCAN is usually too narrow, so it needn't be nearer the real one than the gap without."], "caution": "Some of these results are doubtful; see the notes after them.", "values": {"magnetic_order": "antiferromagnetic", "kind_of_order_is_decided_in_this_method": true, "net_moment_μB_per_formula_unit": 0.0, "site_moments_μB": {"Gd": [6.85, -6.85]}, "with_spin_orbit": {"sizes_of_spin_moments_μB": {"Gd": 6.82}}, "without_it_on_the_same_k_points": {"sizes_of_spin_moments_μB": {"Gd": 6.85}}, "list_of_orders": [{"order": "the ground state's order (spins opposed in all of the Gd–Gd pairs at 3.63 Å and all at 4.03 Å)", "energy_meV_per_magnetic_atom": -2.9}, {"order": "spins opposed in all of the Gd–Gd pairs at 3.63 Å and none at 4.03 Å", "energy_meV_per_magnetic_atom": -2.9}, {"order": "spins opposed in 2/3 of the Gd–Gd pairs at 3.63 Å and none at 4.03 Å", "energy_meV_per_magnetic_atom": -1.9}, {"order": "spins opposed in 2/3 of the Gd–Gd pairs at 3.63 Å and all at 4.03 Å", "energy_meV_per_magnetic_atom": -1.9}, {"order": "parallel spins", "energy_meV_per_magnetic_atom": 0}]}, "structure": {"cell": {"a": 6.103, "c": 14.778}, "sites": [["Gd", "6c", 0, 0, 0.1365], ["Bi", "6c", 0, 0, 0.3562], ["O", "18f", 0.0405, 0.2867, 0.7454]], "relaxed_in": "r²SCAN", "starting_structure": "a calculated one from the Alexandria database"}, "ground_state": {"method": "r²SCAN", "program": "dft", "energy_above_hull_meV_per_atom": 81}, "notes_on_the_results": {"notes": ["By their coarse meshes of k-points, the list's energies can be several meV off.", "Spins are opposed in all of the Gd–Gd pairs at 3.63 Å and in all at 4.03 Å. The spins form alternating (012) layers, 1.9 to 2.3 Å apart.", "This is the lowest state found from eight collinear starts. The list's distances and energies, per Gd, are from rougher runs with fewer k-points, on the structure relaxed from parallel spins. With the full k-points, and relaxed only where that promised a gain, this state lies 2.9 meV per Gd below parallel spins. Relaxing this order promised next to no gain, so its structure is the one to which the parallel start relaxed. The list leaves out further states, from −1.0 up.", "Without spin–orbit coupling, a wide gap in r²SCAN of an oxide of Bi is typically within about 10% of the measured edge of absorption."]}}